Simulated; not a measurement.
{"formula": "MgSe", "space_group": "F-43m", "property": "point defect", "of": {"defect": "Mg vacancy"}, "method": {"name": "r²SCAN+rVV10 supercell at one k-point, searched from several starting structures in PBEsol, corrected for its size, and set against HSE06's band edges", "program": "VASP 6.6.1, with our DFT code for the band edges and the permittivity, and pydefect 0.10.1 for the correction", "known_error": "This sort of defect wasn't checked systematically, but donors' levels deeper than 0.1 eV were 0.4 eV from measured ones on average, and anion vacancies' 0.6 eV, and localised holes were up to 0.8 eV too deep; formation energies were 0.5 eV off for Schottky and Frenkel pairs, nearly all in halides, and a like calculation of neutral oxygen vacancies was 0.8 eV off."}, "notes": ["Charges from +4 to −2 were calculated, in a supercell of 54 atoms whose images lie 12.6 Å apart. There, at one mean-value k-point, away from Γ, VASP relaxed 37 defect structures with PBEsol, and then, with r²SCAN+rVV10, the best at each charge that the defect held. A relaxation stops, often at its first step in the second functional, once it is predicted to gain under 4 meV more in the first or 8 meV in the second, and that gain is counted. One that runs out of steps may have up to 50 meV left. The size correction (after Kumagai and Oba) uses a static permittivity of 6.6.", "The remaining notes are on the crystal's structure and ground state.", "The gap in r²SCAN+rVV10 is typically 20 to 30% too narrow, by our tests."], "caution": "Some of these results are doubtful; see the notes after them.", "structure": {"cell": {"a": 5.928}, "sites": [["Mg", "4a", 0, 0, 0], ["Se", "4c", 0.25, 0.25, 0.25]], "relaxed_in": "r²SCAN+rVV10", "starting_structure": "a calculated one from the Open Quantum Materials Database"}, "values": {"host_band_gap_eV": 3.67, "stable_charges": [2, -1, -2], "further_charges_may_be_stable": true, "transition_levels": [{"charges": "+2/-1", "above_valence_band_eV": 0.89, "below_conduction_band_eV": 2.77}, {"charges": "-1/-2", "above_valence_band_eV": 2.31, "below_conduction_band_eV": 1.35, "kind": "hole localised at the defect"}], "formation_energy_with_fermi_level_at_valence_band_top_eV": {"+3": 1.19, "+2": 0.97, "0": 3.1, "-1": 3.65, "-2": 5.96}, "formation_energy_with_fermi_level_in_mid_gap_eV": 1.81, "growth_for_these_energies": {"favours_the_defect": "most", "chemical_potentials_from_elements_at_0_K_eV": {"Mg": -2.79}, "in_equilibrium_with": ["solid MgSe₂ from the Materials Project"]}, "opposite_growth": {"chemical_potentials_from_elements_at_0_K_eV": {"Mg": 0.0}, "in_equilibrium_with": ["elemental Mg"], "adds_to_formation_energy_eV": 2.79}, "unpaired_electrons": {"+2": 0, "-1": 1, "-2": 0}, "capture_of_a_carrier": {"charge_before": -1, "captures": "electron", "zero_phonon_line_eV": 1.35, "relaxation_energy_eV": 0.59, "mean_phonon_energy_meV": 31, "huang_rhys_factor": 19.5, "classical_barrier_to_nonradiative_capture_eV": 0.24, "emission_peak_if_radiative_eV": 0.76, "emission_width_at_300_K_eV": 0.44}}, "ground_state": {"method": "r²SCAN+rVV10", "program": "our DFT code", "energy_above_hull_meV_per_atom": 24, "magnetic_order": "none"}, "notes_on_the_results": {"notes": ["Aligned by the mean electrostatic potential, HSE06's valence-band top lies 0.34 eV below r²SCAN+rVV10's, and its conduction-band bottom 0.03 eV above r²SCAN+rVV10's, whose gap is 3.30 eV with the supercell's settings. Unless it is said below, a deep level stays put while those edges move, so its depth changes by that edge's shift.", "The level (+2/−1) is where those two charges cross, but the charge +1 may be stable between them, since no state was found that holds its electron, but with a calculated band mass of 0.22 free-electron masses that would be bound too tightly for a hydrogen-like model. Whatever that state's energy, the charges +2 and 0 cross 1.07 eV above the valence-band top and 2.60 eV below the conduction-band bottom. At the level (−1/−2) the hole is localised on a single Se (one with 3 Mg neighbours). Its energy is taken from the orbital that it empties, in the distorted cell with that orbital filled, since r²SCAN would spread it out, and moves with the valence-band top from r²SCAN to HSE06.", "At a charge of −2, its 4 nearest Se (at first 2.57 Å away) move about 0.1 Å inwards. At a charge of +2, one Se atom nearby moves 3.2 Å, into the empty site, and then has 3 Se at 2.55 to 2.63 Å. At a charge of −1 the defect has the localised hole. 77% of its orbital is on one Se. The Se's 3 bonds to Mg, of 2.49 Å, lengthen by 0.11 Å. The Se moves 0.34 Å relative to those neighbours.", "At a charge of 0 it or the atoms near it can rearrange, but the best such structure that was found misses being stable by 0.35 eV where it comes nearest: one Se atom nearby moves 1.3 Å towards the site, and then has 1 Se at 2.44 Å and 2 Mg at 2.70 Å.", "At a charge of −1 the defect can capture an electron from the conduction-band bottom, which frees 1.35 eV. The atoms then move, by 4.1 amu^½ Å in mass-weighted distance, and give 0.59 eV to phonons, so the emission peaks at 0.76 eV. Of that relaxation, 0.19 eV is the correction for the cell's size, mostly for the ions' polarisation beyond it. The motion and its forces are only those within the cell. By the forces that set off that motion, the phonons' mean energy is 31 meV, and so the Huang–Rhys factor is 19. That makes the band 0.32 eV wide at half its height in the cold, and 0.44 eV at 300 K. The two states' parabolas cross 0.24 eV up, which is the classical barrier to capture without light. Any error in HSE06's gap passes into these energies. Stiff modes rule the phonons' mean energy, so the Huang–Rhys factor is a lower bound. In our tests in GaN, this method's emission peaks were 0.15 to 0.9 eV too low.", "At a charge of +4, +3 and +2 at least one starting structure didn't settle, or rearranged the whole cell, and is left out. At a charge of 0 or above, the vacancy's holes can bond the anions around it in many ways. So further starting structures brought those anions together, or moved one towards the empty site. The most promising new structures, if any, were also relaxed in r²SCAN+rVV10, and count where it finds them clearly lower. A still lower one isn't ruled out.", "These further numbers aren't settled. A state at a charge of +1 isn't counted, since this method can't put a further, loosely held hole on the same footing as the trapped first one. If it is counted, then by r²SCAN+rVV10's own states, at +4, +3, +2, +1, 0, −1 and −2, without the trapped one, the metastable (+2/+1) lies 1.34 eV above the valence-band top.", "With the Fermi level at the valence-band top, the formation energy is 2.07 eV at a charge of +4. By these runs that charge is never stable, and in a larger cell the defect may not keep it.", "With the Fermi level less than 0.69 eV below the conduction-band bottom its energy is below zero, so it would form until it had pushed the Fermi level back.", "The size correction reaches 1.9 eV, so the energy at a charge of +3 is less sure. At a charge of +2 it has in effect become Se on Mg's site beside a vacancy of Se. No barrier to that change was calculated, so a plain vacancy may persist, with other levels. Only the nearest neighbours are listed, so longer bonds may be left out. HSE06 often makes so wide a gap too narrow, by a few tenths of an eV or, in the widest, by over 2 eV, so levels may lie further from one edge or both than is given, and one just inside the true gap may be missed. The edges' error also passes into the formation energies of charged states, and of those with a shallow or localised carrier.", "The remaining notes are on the crystal's structure and ground state.", "The crystal lies 24 meV per atom above another structure of this formula, a measured one (COD 9008673) in space group Fm-3m."]}, "run_times": {"this_property": ["Our DFT code, r²SCAN single point, 2 runs (2 atoms): 3 s (9×9×9 k-mesh) and 4 s (6×6×6 k-mesh) on 4 vCPUs (AMD EPYC).", "Our DFT code, r²SCAN single point with band energies, 2 runs (2 atoms, 6×6×6 k-mesh): 3 s (bands at 45 k-points) and 5 s (bands at 2 k-points) on 4 vCPUs (AMD EPYC).", "Our DFT code, HSE06 single point with band energies (2 atoms, 5×5×5 k-mesh, bands at 2 k-points): 7 s on 16 vCPUs (AMD EPYC).", "Our DFT code, r²SCAN single point with band energies (2 atoms, 7×7×7 k-mesh, bands at 4 k-points): 3 s on 4 vCPUs (Intel Xeon 6975P-C).", "Our DFT code, r²SCAN DFPT Γ-point phonons, permittivity and Born charges with their ground state (2 atoms, 6×6×6 k-mesh, further k-points of its own for the field's response): 8 s on 4 vCPUs (Intel Xeon Platinum 8488C).", "pydefect, finite-size charge corrections, 49 runs: 1 to 4 s each on 4 vCPUs (AMD EPYC), summing to 2.2 min.", "Its runs, timed or not, include those on the perfect crystal, and any on an element, but not those behind its hull of competing phases."]}}